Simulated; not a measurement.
{"formula": "PaIO6", "space_group": "R-3", "property": "refractive index and optical absorption", "method": {"name": "r²SCAN by independent particles, moved to HSE06's gap, without excitons, local fields, phonons or spin–orbit coupling", "program": "dft", "known_error": "In our tests on 54 crystals with direct gaps over 1.2 eV, it missed the refractive index measured below the gap by 3% on average, while Abbe numbers were about a quarter too high, and absorption near the edge was often only half the measured."}, "notes": ["If p, d or f levels of Pa and I form a band edge, spin–orbit coupling mixes them, which can brighten a weak or forbidden transition, though not one that parity forbids. r²SCAN misplaces the f levels of Pa, so the transitions from or to them are unreliable.", "The onsets share the error of HSE06's gap. In our three tests on gaps that end in an empty f level, HSE06 without spin–orbit coupling lay 0 to 1.1 eV above the measured optical gap.", "Coordinates of k are in the reciprocal axes of the conventional cell.", "The remaining notes are on the crystal's structure and ground state.", "Few compounds of Pa have been made, so a missing competing phase is likelier than usual.", "Where empty 5f levels set the gap, that in r²SCAN can be far narrower than a hybrid functional's, and we haven't tested it against measurement."], "caution": "Some of these results are doubtful; see the notes after them.", "structure": {"cell": {"a": 5.497, "c": 13.94}, "sites": [["Pa", "3a", 0, 0, 0], ["I", "3b", 0, 0, 0.5], ["O", "18f", 0.0255, 0.436, 0.244]], "relaxed_in": "r²SCAN", "starting_structure": "a calculated one from the Alexandria database"}, "values": {"refractive_index_at_long_wavelengths": 1.94, "electronic_permittivity": 3.78, "refractive_index_at_589_nm": 1.99, "birefringence_at_long_wavelengths": 0.002, "birefringence_at_589_nm": 0.001, "abbe_number": 30, "onset_of_direct_absorption_at_1_per_μm_eV": 4.33, "onset_above_band_gap_eV": 0.23, "onset_of_direct_absorption_at_10_per_μm_eV": 5.16, "direct_absorption_at_589_nm_per_μm": 0, "efficiency_of_an_ideal_solar_cell_0.5_μm_thick_by_direct_absorption_percent": 0.0}, "ground_state": {"method": "r²SCAN", "program": "dft", "energy_above_hull_meV_per_atom": 2, "magnetic_order": "none"}, "notes_on_the_results": {"notes": ["Every transition is moved up by 1.24 eV, which makes the least direct gap 4.30 eV, as in HSE06. The band gap in HSE06 is 4.10 eV, and without phonons nothing is absorbed between the two.", "The transition across r²SCAN's least direct gap, at the zone-boundary point k = (0.5, 0, 0.5), is forbidden or nearly so: its Kane energy 2|p|²/m is under 0.01 eV. No transition at that point up to 3.0 eV higher has a mean Kane energy of 1 eV.", "The polarisations' onsets lie close together: their spread, from where one reaches 1 per μm to where all do, is 0.02 eV.", "Up to 11 eV, the mean ε₂, smoothed by 0.1 eV, has 6 peaks, of which the lowest in energy and the most prominent are 3.2 at 5.4 eV, 4.0 at 6.2 eV, 3.6 at 7.1 eV and 5.7 at 10.6 eV.", "Spin–orbit coupling, which is left out, narrows the least direct gap by 0.09 eV, and may move the onsets by as much."]}, "run_times": {"this_property": ["HSE06 single point with band energies (8 atoms, 98 k-points, bands at 3 k-points): 42 s on 16 vCPUs (AMD EPYC).", "r²SCAN single point with independent-particle optics (8 atoms, 5×5×5 k-mesh, 71 bands, k·p interpolation between the k-points): 45 s on 4 vCPUs (Intel Xeon).", "r²SCAN single point with independent-particle optics (8 atoms, 5×5×5 k-mesh, 1 k-point for the optics, 26 empty bands): 8 s on 4 vCPUs (Intel Xeon).", "Together these used 15 vCPU-minutes."]}}